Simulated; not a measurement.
{"formula": "Rb2NaEuF6", "space_group": "I4/m", "property": "lattice thermal conductivity", "of": {"temperature_K": 300}, "method": {"name": "harmonic phonons by finite displacements in r²SCAN", "program": "The DFT code for the forces and phonopy 4.13 for the interpolation, with our own scripts for the force constants and sums"}, "notes": ["Its magnetic state has less symmetry than its space group, as has any distortion that comes with it, which can split modes, and where it makes two kinds of one named point, the softer is listed.", "Wavevectors q are in the reciprocal axes of the conventional cell.", "The remaining notes are on the crystal's structure and ground state.", "r²SCAN puts Eu's filled 4f levels too high, which narrows the gap of a compound of divalent Eu or closes it, and its volume can be 5% too small. It also binds trivalent Eu too weakly, by about 0.6 eV for each Eu atom beyond its usual error, in our test against measurement.", "Beside the open 4f shell of trivalent Ce, Eu or Yb, the gap in r²SCAN usually opens at the 4f levels, and was 4 to 8 times too narrow in our tests on five oxides.", "r²SCAN can choose the wrong magnetic order, or give one to a crystal that really has none."], "caution": "Some of these results are doubtful; see the notes after them.", "structure": {"cell": {"a": 6.253, "c": 9.046}, "sites": [["Rb", "4d", 0, 0.5, 0.25], ["Na", "2a", 0, 0, 0], ["Eu", "2b", 0, 0, 0.5], ["F", "4e", 0, 0, 0.2529], ["F", "8h", 0.2105, 0.2967, 0]], "relaxed_in": "r²SCAN", "starting_structure": "a calculated one, made by putting other elements into a structure from the Materials Project or the Crystallography Open Database and relaxing it with the learned potential PET-OMat"}, "values": {"conductivity_W_per_m_K": null}, "ground_state": {"method": "r²SCAN", "program": "dft", "energy_above_hull_meV_per_atom": 25, "magnetic_order": "ferromagnetic", "kind_of_order_is_decided_in_this_method": false}, "notes_on_the_results": {"notes": ["No conductivity was calculated, since the Boltzmann equation needs every phonon to be real.", "Harmonic force constants are symmetric, but those from this crystal's frozen waves depart from that by up to 2.3 eV/Å², where under 0.01 is usual. So the waves' forces are unsound, perhaps because the electrons didn't keep one state as the atoms moved, and they don't show whether the crystal would distort. None of the spectrum's numbers counts as a value.", "There are imaginary modes at 6 of the 6 wavevectors that were calculated. The lowest calculated mode is 629i cm⁻¹ at the zone-boundary point q = (0, 0, 1). It has 100% of its kinetic energy on F. F moves furthest.", "In a magnet with a gap, an imaginary mode of over half the spectrum's highest frequency may mean that the electrons' calculated state is itself unstable, or nearly so, to another order of charges or orbitals. Its size may then be far off, and it needn't show that the real crystal distorts.", "The remaining notes are on the crystal's structure and ground state.", "Its Eu has a moment of about 6 μB, which marks it as trivalent, or nearly so. The real trivalent ion has no moment in its ground state, since its orbital moment, which is left out here, cancels its spin. r²SCAN also puts its one empty majority-spin 4f level at or just above the Fermi level, which closes any real gap or makes it far too narrow.", "The magnetic order is undecided, since the lowest states are too close to rank with confidence.", "A distortion to a lower symmetry strains the crystal by up to 0.5% and shifts atoms by up to 0.02 Å, which is averaged out in the structure that is given."], "on_the_method": {"known_error": "This calculation's forces are unsound, so the errors that the method had in our tests don't apply to it."}}, "run_times": {"this_property": ["r²SCAN single point, 92 runs (spin-polarised): from 18 s (10 atoms, 384 k-points) to 5.9 min (20 atoms, 192 k-points) on 16 vCPUs, summing to 3.8 h.", "PBEsol+U single point, 6 runs (10 atoms, spin-polarised): from 9 s (3×3×3 k-mesh, light settings) to 27 s (48 k-points) on 4 vCPUs (Intel Xeon), summing to 1.8 min.", "PBEsol+U single point (10 atoms, 6×6×6 k-mesh, spin-polarised): 29 s on 16 vCPUs (Intel Xeon).", "PBEsol+U search for the lowest filling of the orbitals, 3 runs (10 atoms, spin-polarised, light settings): from 41 s (3×3×3 k-mesh) to 1.7 min (16 k-points) on 4 vCPUs (Intel Xeon), summing to 3.6 min.", "PBEsol+U relaxation (10 atoms, 48 k-points, spin-polarised, 8 steps): 97 s on 4 vCPUs (Intel Xeon).", "PBEsol+U relaxation (10 atoms, 48 k-points, spin-polarised, 2 steps): 9 s on 16 vCPUs (Intel Xeon).", "PBEsol+U single point with band energies, 2 runs (10 atoms, 6×6×6 k-mesh, spin-polarised): 14 s (bands at 29 k-points) and 33 s (bands at 229 k-points) on 16 vCPUs (Intel Xeon).", "PBEsol+U DFPT permittivity and Born charges with their ground state (10 atoms, 48 k-points, further k-points of its own for the field's response, spin-polarised): 1.8 min on 16 vCPUs (Intel Xeon).", "phonopy, phonon spectrum and thermal properties from given force constants (10 atoms): 4 s on 4 vCPUs (Intel Xeon).", "phonopy, phonon density of states from given force constants (10 atoms): 3 s on 4 vCPUs (Intel Xeon).", "Together these used 62 vCPU-hours."]}}